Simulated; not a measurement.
{"material": "Pm-3m AuZn(110) on P6₃/mmc Zr(10-11)", "family": "joints between two conductors", "design": {"substrate": "Zr", "film": "AuZn", "fit": 1}, "method": "One abrupt interface between two stoichiometric slabs in vacuum, at 0 K, with the film strained to the substrate. Indices are on the axes of each space group's standard setting. Each crystal was relaxed beforehand in r²SCAN+rVV10 in VASP. The learned potential PET-MAD ranked its faces and endings, and with D3 chose the arrangement, and but for magnetic metals and some other magnets set the film's thinning and inner displacements and each slab's far face, which DFT holds as they are. r²SCAN+rVV10 in our DFT code (PAW, 480 eV, dipole correction) relaxed up to 6 Å on each side of the interface, and the same atoms of each slab alone, for up to three pairs of endings. The values are those of the pair with the highest work of separation less the cost of its two cuts, which is the potential's less what the bare slabs gain in DFT.", "check_against_measurements": {"summary": "The works were compared with published values for 30 pairs. The 6 pairs of solid elements, whose values rest on estimated surface energies, were 0.27 J/m² off (root mean square), but the 24 of a metal on a carbide, nitride or boride, mostly measured as liquid drops and then raised by 28% (the median by which the solid metals' calculated surface energies exceed their liquids' measured surface tensions), were 1.3 J/m² too high on average, and their differences hardly beat predicting none (1.15 against 1.26 J/m²). The work functions of 41 faces, nearly all of elements, were 0.31 eV off, and 0.11 eV too low on average. Works between other compounds, and the distance, are unchecked. About a fifth of the library was added after this comparison: most of its magnets, ordered alloys and semimetals, every crystal of over 24 atoms, and those with Pr, Nd or a noble gas.", "properties": {"work of separation": {"bar": "missed, with an error in a change of 1.18 J/m², against a bar of 0.45 and 1.44 for predicting no change", "least_change_taken_as_resolved": "1.45 J/m²"}, "contact potential": {"bar": "missed, with an error in a change of 0.41 eV, against a bar of 0.30 and 0.82 for predicting no change", "least_change_taken_as_resolved": "0.45 eV"}}}, "warnings": ["Nothing tests how far the two crystals would react in time, or whether this interface could be grown. Other faces, endings or oxygen contents can give very different values."], "substrate": {"formula": "Zr", "space_group": "P6_3/mmc", "lattice_lengths_A": [3.236, 3.236, 5.14], "face": "(10-11)", "cells_in_the_ending": 1, "outer_planes_before_relaxing": "Zr, Zr at 0.4 Å, Zr at 2.5 Å, Zr at 2.9 Å", "bare_work_function_eV": 3.85}, "film": {"formula": "AuZn", "space_group": "Pm-3m", "lattice_lengths_A": [3.14, 3.14, 3.14], "face": "(110)", "cells_in_the_ending": 1, "outer_planes_before_relaxing": "AuZn, AuZn at 2.2 Å", "on_the_relaxed_bare_face": "each element's outermost atom lies at a depth of 0.0 Å for Zn and 0.1 Å for Au", "note": "The lattice lengths are the unstrained crystal's, and the bare levels the strained film's.", "bare_work_function_eV": 4.95}, "fit": "7 cells of AuZn(110) on 5 of Zr(10-11), with [1-1-2] along [1-10-1], in 94.7 Å² and 134 atoms; the film is strained by −0.7% and −2.3% in the plane and +1.6% along its normal", "values": {"work_of_separation_J_per_m2": 3.24, "shortest_distance_across_A": 2.8, "contact_potential_eV": 1.1}, "standard_errors": {}, "definitions": {"work_of_separation_J_per_m2": "The energy to part the interface into two relaxed slabs, with the film still strained.", "shortest_distance_across_A": "The shortest distance between an atom of the substrate and one of the film.", "contact_potential_eV": "The film's work function less the substrate's, on the bare faces that join."}, "search": ["the learned potential PET-MAD, with D3's dispersion, relaxed 32 placings, and has a work of separation of 3.31 J/m² for this one", "Zr ends, before relaxing and in one cell of its face, in Zr, Zr at 0.4 Å, Zr at 2.5 Å, Zr at 2.9 Å", "AuZn ends, before relaxing and in one cell of its face, in AuZn, AuZn at 2.2 Å"], "other_endings": [], "bonding": "shortest distance across 2.80 Å (Au–Zr, the film's atom first); contacts within 1.17 times their covalent radii and 0.7 Å of both atoms' shortest: Au–Zr 23.2 per nm² at 2.80–3.47 Å, Zn–Zr 15.8 per nm² at 2.85–3.47 Å", "structure": {"cell_A": [[-4.854, -5.855, 0.0], [11.327, -5.855, 0.0], [0.0, 0.0, 38.4]], "symbols": "Zr Zr Zr Zr Zr Zr Zr Zr Zr Zr Zr Zr Zr Zr Zr Zr Zr Zr Zr Zr Zr Zr Zr Zr Zr Zr Zr Zr Zr Zr Zr Zr Zr Zr Zr Zr Zr Zr Zr Zr Zr Zr Zr Zr Zr Zr Zr Zr Zr Zr Au Zn Au Zn Au Zn Au Zn Au Zn Au Zn Au Zn Au Zn Au Zn Au Zn Au Zn Au Zn Au Zn Au Zn Au Zn Au Zn Au Zn Au Zn Au Zn Au Zn Au Zn Au Zn Au Zn Au Zn Au Zn Au Zn Au Zn Au Zn Au Zn Au Zn Au Zn Au Zn Au Zn Au Zn Au Zn Au Zn Au Zn Au Zn Au Zn Au Zn Au Zn Au Zn", "substrate_atoms": 50, "positions_from_the_learned_potential_A": [[-1.62, -4.57, 7.34], [9.7, -7.2, 7.73], [0.01, -3.33, 9.61], [-0.0, -0.17, 10.1], [-1.62, -2.0, 12.14], [-0.0, -4.71, 12.55], [-0.03, -0.63, 14.67], [-1.59, -3.36, 15.03], [0.1, -5.18, 17.06], [0.12, -2.05, 17.47], [1.61, -4.57, 7.34], [1.61, -1.34, 7.73], [3.24, -3.33, 9.61], [-1.62, -6.02, 10.1], [1.62, -2.0, 12.14], [3.24, -4.71, 12.55], [-1.59, -6.49, 14.65], [1.64, -3.31, 14.98], [3.26, -5.21, 16.92], [3.45, -2.04, 17.43], [6.47, -10.43, 7.34], [6.46, -7.2, 7.73], [8.1, -9.19, 9.61], [8.09, -6.02, 10.1], [6.47, -7.86, 12.14], [-3.24, -4.71, 12.55], [8.07, -6.5, 14.6], [6.47, -9.27, 15.03], [-3.15, -5.18, 17.1], [8.04, -7.92, 17.32], [4.85, -4.57, 7.34], [-0.01, -7.2, 7.73], [1.63, -9.19, 9.61], [1.62, -6.02, 10.1], [0.0, -7.86, 12.14], [6.47, -4.71, 12.55], [1.62, -6.5, 14.54], [4.88, -3.4, 14.93], [6.33, -5.23, 17.09], [1.63, -7.91, 17.25], [8.08, -4.57, 7.34], [3.23, -7.2, 7.73], [4.86, -9.19, 9.61], [4.85, -6.02, 10.1], [3.24, -7.86, 12.14], [4.85, -10.56, 12.55], [4.86, -6.56, 14.6], [3.25, -9.28, 15.01], [9.72, -5.23, 17.21], [4.75, -7.99, 17.4], [2.41, -6.44, 30.94], [3.34, -3.93, 31.06], [1.84, -4.34, 28.69], [3.92, -6.01, 28.73], [2.42, -6.43, 26.48], [3.34, -3.92, 26.48], [1.88, -4.43, 24.22], [3.96, -6.04, 24.17], [2.38, -6.4, 21.97], [3.34, -3.98, 21.68], [1.94, -4.19, 19.2], [4.03, -5.9, 19.66], [-0.59, -7.27, 30.94], [0.33, -4.76, 31.06], [-1.17, -5.18, 28.69], [0.91, -6.85, 28.73], [-0.59, -7.27, 26.48], [0.33, -4.76, 26.48], [-1.18, -5.23, 24.23], [0.89, -6.9, 24.21], [-0.63, -7.36, 21.91], [0.26, -4.87, 21.93], [-1.48, -5.31, 19.43], [0.74, -6.64, 19.7], [5.42, -5.6, 30.94], [1.49, -8.94, 31.06], [4.84, -3.51, 28.69], [6.92, -5.18, 28.73], [5.42, -5.59, 26.48], [1.49, -8.94, 26.48], [4.84, -3.55, 24.14], [6.93, -5.17, 24.22], [5.5, -5.54, 21.9], [1.51, -8.94, 21.92], [5.09, -3.56, 19.37], [7.68, -4.9, 19.58], [6.58, -9.78, 30.94], [7.5, -7.27, 31.06], [6.0, -7.69, 28.69], [8.08, -9.36, 28.73], [6.58, -9.78, 26.48], [7.5, -7.27, 26.48], [6.01, -7.68, 24.22], [8.06, -9.39, 24.32], [6.58, -9.81, 22.11], [7.56, -7.22, 21.98], [6.39, -7.15, 19.57], [8.04, -9.29, 19.92], [8.42, -4.76, 30.94], [4.5, -8.11, 31.06], [2.99, -8.52, 28.69], [5.07, -10.19, 28.73], [8.43, -4.76, 26.48], [4.5, -8.1, 26.48], [3.0, -8.51, 24.23], [5.08, -10.19, 24.3], [8.52, -4.71, 22.04], [4.57, -8.02, 21.95], [2.94, -8.22, 19.75], [5.24, -9.63, 19.81], [-1.75, -3.09, 30.94], [10.51, -6.43, 31.06], [9.0, -6.85, 28.69], [-0.24, -2.67, 28.73], [-1.75, -3.08, 26.48], [10.51, -6.43, 26.48], [9.01, -6.85, 24.25], [-0.26, -2.73, 24.35], [-1.8, -3.13, 22.17], [10.56, -6.47, 22.02], [9.32, -7.0, 19.66], [-0.25, -3.04, 20.1], [1.26, -2.26, 30.94], [-2.67, -5.6, 31.06], [-4.17, -6.01, 28.69], [2.76, -1.83, 28.73], [1.26, -2.25, 26.48], [-2.67, -5.59, 26.48], [-4.16, -6.06, 24.26], [2.81, -1.88, 24.28], [1.24, -2.39, 22.24], [-2.71, -5.66, 21.95], [-4.41, -5.79, 19.56], [2.31, -1.77, 20.01]], "relaxed_positions_A": [[-1.62, -4.57, 7.34], [9.7, -7.2, 7.73], [0.01, -3.33, 9.61], [-0.0, -0.17, 10.1], [-1.62, -2.0, 12.14], [0.0, -4.71, 12.55], [-0.05, -0.64, 14.65], [-1.59, -3.35, 15.02], [0.07, -5.21, 17.05], [0.13, -2.1, 17.48], [1.61, -4.57, 7.34], [1.61, -1.34, 7.73], [3.24, -3.33, 9.61], [-1.62, -6.02, 10.1], [1.62, -2.0, 12.14], [3.24, -4.71, 12.55], [-1.61, -6.49, 14.61], [1.66, -3.31, 14.98], [3.23, -5.21, 16.91], [3.45, -2.08, 17.41], [6.47, -10.43, 7.34], [6.46, -7.2, 7.73], [8.1, -9.19, 9.61], [8.09, -6.02, 10.1], [6.47, -7.86, 12.14], [-3.24, -4.71, 12.55], [8.06, -6.5, 14.61], [6.49, -9.25, 15.02], [-3.17, -5.25, 17.06], [8.08, -7.99, 17.34], [4.85, -4.57, 7.34], [-0.01, -7.2, 7.73], [1.63, -9.19, 9.61], [1.62, -6.02, 10.1], [0.0, -7.86, 12.14], [6.47, -4.71, 12.55], [1.6, -6.5, 14.54], [4.9, -3.38, 14.93], [6.32, -5.25, 17.07], [1.69, -7.96, 17.26], [8.08, -4.57, 7.34], [3.23, -7.2, 7.73], [4.86, -9.19, 9.61], [4.85, -6.02, 10.1], [3.24, -7.86, 12.14], [4.85, -10.56, 12.55], [4.84, -6.56, 14.6], [3.29, -9.27, 14.99], [9.72, -5.26, 17.2], [4.81, -8.04, 17.39], [2.41, -6.45, 31.03], [3.33, -3.94, 31.15], [1.83, -4.36, 28.78], [3.91, -6.03, 28.82], [2.41, -6.45, 26.56], [3.33, -3.94, 26.56], [1.87, -4.43, 24.3], [3.94, -6.05, 24.22], [2.34, -6.37, 22.01], [3.35, -3.99, 21.6], [1.94, -4.22, 19.19], [4.06, -5.96, 19.6], [-0.6, -7.29, 31.03], [0.33, -4.78, 31.15], [-1.18, -5.2, 28.78], [0.9, -6.87, 28.82], [-0.6, -7.28, 26.56], [0.33, -4.77, 26.56], [-1.19, -5.21, 24.33], [0.84, -6.9, 24.24], [-0.7, -7.37, 21.85], [0.22, -4.9, 21.99], [-1.52, -5.35, 19.44], [0.71, -6.67, 19.67], [5.41, -5.62, 31.03], [1.48, -8.96, 31.15], [4.83, -3.52, 28.78], [6.91, -5.19, 28.82], [5.41, -5.61, 26.56], [1.48, -8.96, 26.56], [4.82, -3.57, 24.17], [6.91, -5.18, 24.27], [5.48, -5.55, 21.87], [1.47, -8.92, 21.97], [5.09, -3.6, 19.36], [7.75, -4.9, 19.52], [6.57, -9.8, 31.03], [7.49, -7.29, 31.15], [5.99, -7.7, 28.78], [8.07, -9.37, 28.82], [6.57, -9.79, 26.56], [7.49, -7.28, 26.56], [6.0, -7.68, 24.29], [8.04, -9.38, 24.39], [6.54, -9.79, 22.18], [7.56, -7.23, 22.01], [6.44, -7.14, 19.56], [8.07, -9.27, 20.0], [8.42, -4.78, 31.03], [4.49, -8.12, 31.15], [2.99, -8.54, 28.78], [5.07, -10.21, 28.82], [8.42, -4.77, 26.56], [4.49, -8.12, 26.56], [2.95, -8.51, 24.31], [5.05, -10.19, 24.37], [8.49, -4.72, 22.05], [4.51, -8.01, 22.03], [2.89, -8.22, 19.83], [5.22, -9.53, 19.85], [-1.75, -3.11, 31.03], [10.5, -6.45, 31.15], [9.0, -6.87, 28.78], [-0.25, -2.68, 28.82], [-1.75, -3.1, 26.56], [10.5, -6.45, 26.56], [8.99, -6.84, 24.29], [-0.24, -2.71, 24.42], [-1.79, -3.13, 22.24], [10.57, -6.48, 22.05], [9.39, -7.05, 19.67], [-0.27, -3.13, 20.1], [1.25, -2.27, 31.03], [-2.68, -5.62, 31.15], [-4.18, -6.03, 28.78], [2.75, -1.85, 28.82], [1.25, -2.27, 26.56], [-2.68, -5.61, 26.56], [-4.16, -6.06, 24.3], [2.82, -1.88, 24.34], [1.26, -2.43, 22.26], [-2.75, -5.66, 21.97], [-4.47, -5.63, 19.57], [2.12, -1.74, 19.93]], "largest_force_eV_per_A": 0.037}, "run_times": ["structure search with the learned potential PET-MAD and D3 (134 atoms): 151 s on 16 vCPUs (Intel Xeon).", "r²SCAN+rVV10 relaxation of a slab in our DFT code, 3 runs (50 to 134 atoms): 39 to 307 s each on 16 vCPUs (AMD EPYC).", "r²SCAN+rVV10 single point of a slab in our DFT code (134 atoms): 212 s on 60 vCPUs (Intel Xeon).", "r²SCAN+rVV10 single point of a slab in our DFT code, 2 runs (50 to 84 atoms): 153 to 316 s each on 16 vCPUs (AMD EPYC, Intel Xeon)."]}